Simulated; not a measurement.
{"formula": "C16H16O3", "space_group": "P-1", "property": "effective masses", "method": {"name": "r²SCAN+rVV10 without spin–orbit coupling or phonons, as the bare bands' conductivity masses, averaged over each edge's carriers at 300 K", "program": "The DFT code and BoltzTraP2 26.3.1"}, "notes": ["A carrier's mass is the harmonic mean over directions.", "The distance to the next band is the least at one k-point, among the states within 0.1 eV of the edge.", "A density-of-states mass gives the effective density of states at 300 K, and can lie under the conductivity mass where a band isn't parabolic.", "Values are capped at 50 mₑ. A heavier mass is only rough, and the interpolation's noise can make it far too light.", "Coordinates of k are in the reciprocal axes of the conventional cell.", "The remaining notes are on the crystal's structure and ground state.", "In a crystal of molecules, the gap in r²SCAN+rVV10 was typically 35 to 45% narrower than by G₀W₀ in our tests."], "values": {"electron_mass_mₑ": 9.5, "electron_masses_by_direction_mₑ": {"at 5° from [10−1]": 3.8, "at 20° from [101]": 27, "at 5° from b": "over 50"}, "electron_density_of_states_mass_mₑ": 12, "effective_density_of_conduction_states_at_300_K_per_cm3": 1e+21, "conduction_bottom_at": "near k = (−0.36, 0.19, 0.24)", "distance_to_the_next_conduction_band_eV": 0.0, "hole_mass_mₑ": 17, "hole_masses_by_direction_mₑ": {"at 6° from b": 7.2, "at 19° from the normal to the ab plane": 42, "at 9° from the normal to the bc plane": "over 50"}, "hole_density_of_states_mass_mₑ": 12, "effective_density_of_valence_states_at_300_K_per_cm3": 1e+21, "valence_top_at": "zone-boundary point k = (0, 0.5, 0)", "distance_to_the_next_valence_band_eV": 0.0}, "structure": {"cell": {"a": 7.57, "b": 7.759, "c": 11.144, "alpha": 101.69, "beta": 97.16, "gamma": 95.8}, "sites": [["C", "2i", -0.0271, 0.2291, 0.4393], ["C", "2i", -0.0127, 0.3391, 0.3471], ["C", "2i", 0.0377, 0.4156, 0.2708], ["C", "2i", 0.0871, 0.1418, 0.8172], ["C", "2i", 0.1425, 0.4744, 0.1806], ["C", "2i", 0.1308, 0.133, 0.4375], ["C", "2i", 0.2136, 0.2027, 0.0301], ["C", "2i", 0.2526, 0.324, 0.1443], ["C", "2i", 0.2692, 0.0344, 0.0158], ["C", "2i", 0.2679, 0.0756, 0.4134], ["C", "2i", 0.3367, 0.6881, 1], ["C", "2i", 0.3508, 0.981, 0.1193], ["C", "2i", 0.3581, 0.2736, 0.24], ["C", "2i", 0.3962, 0.1002, 0.2343], ["C", "2i", 0.4299, 0.0417, 0.3564], ["C", "2i", 0.4509, 0.4712, 0.6547], ["H", "2i", -0.0293, 0.3117, 0.5312], ["H", "2i", 0.0139, 0.2112, 0.7557], ["H", "2i", 0.0061, 0.0173, 0.8179], ["H", "2i", 0.0579, 0.4961, 0.0999], ["H", "2i", 0.151, 0.8641, 0.5824], ["H", "2i", 0.2148, 0.1152, 0.7853], ["H", "2i", 0.1921, 0.6774, 0.9709], ["H", "2i", 0.2253, 0.6013, 0.2228], ["H", "2i", 0.2419, 0.9434, 0.9267], ["H", "2i", 0.3292, 0.53, 0.6739], ["H", "2i", 0.3714, 0.5615, 0.0166], ["H", "2i", 0.4085, 0.7261, 0.9283], ["H", "2i", 0.4252, 0.3821, 0.5638], ["H", "2i", 0.4518, 0.9025, 0.341], ["H", "2i", 0.4518, 0.8808, 0.5827], ["H", "2i", 0.4902, 0.3991, 0.7266], ["O", "2i", 0.1182, 0.2579, 0.9366], ["O", "2i", 0.3892, 0.8128, 0.1153], ["O", "2i", 0.4079, 0.3934, 0.3506]], "relaxed_in": "r²SCAN+rVV10", "starting_structure": "a measured one from the Crystallography Open Database"}, "ground_state": {"method": "r²SCAN+rVV10", "program": "dft", "energy_above_hull_meV_per_atom": 347, "magnetic_order": "none"}, "notes_on_the_results": {"notes": ["Electrons, whose edge lies at a point near k = (−0.36, 0.19, 0.24): 3.82 mₑ at 5° from [10−1], 27.2 at 20° from [101] and 55 at 5° from b, with a harmonic mean of 9.47. Their density-of-states mass, with all bands and valleys, is 11.9 mₑ. At the edge's own wavevector, the next band lies 0.21 eV higher. Among the states within 0.1 eV of the edge, that vertical distance falls to zero.", "Holes, whose edge lies at the zone-boundary point k = (0, 0.5, 0): 7.24 mₑ at 6° from b, 42.1 at 19° from the normal to the ab plane and 70 at 9° from the normal to the bc plane, with a harmonic mean of 17.0. Their density-of-states mass, with all bands and valleys, is 11.7 mₑ. At the edge's own wavevector, the next band lies 0.11 eV lower. Among the states within 0.1 eV of the edge, that vertical distance falls to zero.", "The remaining notes are on the crystal's structure and ground state.", "Its volume ends 7% smaller than in the measured structure from which it began. The calculation leaves out thermal and zero-point expansion."], "on_the_method": {"known_error": "We have no test on crystals of molecules or on bands as narrow as its electrons' and holes', whose masses depend strongly on the functional, and whose real carriers often hop as small polarons."}}, "run_times": {"this_property": ["r²SCAN+rVV10 single point with band energies, 6 runs (70 atoms, 18 k-points): from 6 s (bands at 1 k-point) to 2.7 min (bands at 320 k-points) on 16 vCPUs, summing to 6.7 min.", "BoltzTraP2, band interpolation and Boltzmann transport (70 atoms, 5 bands, 585 irreducible k-points): 5 s on 4 vCPUs (Intel Xeon).", "Together these used 1.8 vCPU-hours."]}}